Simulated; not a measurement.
{"formula": "K2SrNpO4", "space_group": "P2/m", "property": "orbital make-up of the electronic states", "method": {"name": "r²SCAN+U (U = 1 eV on Np), with Löwdin's projections of the states", "program": "dft", "known_error": "We haven't tested it with a U on an f shell, and without a U another choice of orbitals often changes a share by 10 to 60% of itself, and typically moves a centre by 0.1 eV, or by 0.3 for an early metal's d and 0.7 for a metal's p."}, "notes": ["The DFT code projects the states on free atoms' orbitals, made orthogonal by Löwdin's method, and our own script averages over energy, so counts and shares are approximate.", "A shell's centre is the mean energy of the middle 80% of its filled states, over all its element's atoms, and its marks are the means around their 10% and 90% points. Its count includes its share of the bonds, so a formally empty shell has one too.", "What a shell has below the lowest energy that is counted, as in the 2s bands of N, O and F, is left out, so its count can be short.", "Energies are from the valence-band top, and states are counted down to −12 eV, or −17 for K 3p. A shell may have gaps between its marks, so its centre is a mean and needn't be a level. Weight in a distant band can pull a mark far out, and the centre too.", "The U lowers the filled states of the shell that it acts on and raises the empty ones, so these figures depend on its size.", "In reality the 5f states of Np are much changed by spin–orbit coupling and by correlation, which are left out, so their figures are only a rough guide.", "The shares of the highest filled and the lowest empty state are means over any states that are degenerate with them. Those within 0.3 eV can differ, since a flatter band nearby can outweigh that state.", "The rest of the states lies in shells that aren't named, such as most elements' outer s, or in no orbital, as between the atoms. Most metals' empty p shells aren't projected on, so their neighbours' counts and shares take in part of that weight.", "The empty d shell of Sr is projected on for the shares, and not for the counts.", "The d shells of Sr and Np are wide enough to take in part of the neighbours' states, so their weight in the filled states can be too high.", "The remaining notes are on the crystal's structure and ground state.", "The ground state's moments on neptunium are the spins alone, without the orbital moments that spin–orbit coupling brings. The real moments on neptunium, and their order, may be quite different, or they may vanish.", "With spin–orbit coupling a gap in r²SCAN+U is usually too narrow, so it needn't be nearer the real one than the gap without.", "r²SCAN+U can choose the wrong magnetic order, or give one to a crystal that really has none."], "caution": "The crystal's structure or ground state is in some doubt; see the notes after the results.", "structure": {"cell": {"a": 6.287, "b": 3.613, "c": 6.544, "beta": 108.81}, "sites": [["K", "1a", 0, 0, 0], ["K", "1e", 0.5, 0.5, 0], ["Sr", "1f", 0, 0.5, 0.5], ["Np", "1g", 0.5, 0, 0.5], ["O", "2m", 0.2683, 0, 0.689], ["O", "2n", 0.2895, 0.5, 0.3063]], "relaxed_in": "r²SCAN+U (U = 1 eV on Np)", "starting_structure": "a calculated one from the Alexandria database"}, "values": {"filled_shells": {"K 3p": {"electrons_per_atom": 5.9, "centre_eV": -14.07, "lower_mark_eV": -14.7, "upper_mark_eV": -13.4}, "Np 6d": {"electrons_per_atom": 1.5, "centre_eV": -3.46, "lower_mark_eV": -4.0, "upper_mark_eV": -2.6}, "Np 5f": {"electrons_per_atom": 3.8, "centre_eV": -1.02, "lower_mark_eV": -2.9, "upper_mark_eV": -0.2}, "O 2p": {"electrons_per_atom": 5.0, "centre_eV": -2.77, "lower_mark_eV": -3.8, "upper_mark_eV": -1.9}}, "shares_within_0.3_eV_of_the_valence_band_top_percent": {"Np 5f": 78, "O 2p": 19, "Sr 4d": 1, "the rest": 2}, "shares_within_0.3_eV_of_the_conduction_band_bottom_percent": {"Np 5f": 84, "Sr 4d": 5, "O 2p": 4, "Np 6d": 3, "the rest": 4}, "shares_of_the_highest_filled_state_percent": {"Np 5f": 75, "O 2p": 24, "the rest": 1}, "shares_of_the_lowest_empty_state_percent": {"Np 5f": 75, "Sr 4d": 18, "O 2p": 4, "the rest": 4}, "other_spins_edge_below_the_valence_band_top_eV": 1.67, "other_spins_edge_above_the_conduction_band_bottom_eV": 0.41, "top_and_bottom_have_opposite_spins": false}, "ground_state": {"method": "r²SCAN+U", "program": "dft", "energy_above_hull_meV_per_atom": 2, "magnetic_order": "ferromagnetic", "kind_of_order_is_decided_in_this_method": false}, "notes_on_the_results": {"notes": ["The highest energy at which K 3p holds most of the states is −13.30 eV, and the next band begins 8.90 eV above that.", "The remaining notes are on the crystal's structure and ground state.", "The magnetic order is undecided, since the lowest states are too close to rank with confidence.", "The gap depends on the order: in r²SCAN+U and on the same k-points, another state, with opposed spins and no net moment, has a gap that is 0.16 eV wider.", "The electrons with a U may settle in several states, and this is the lowest that a search found in this cell."]}, "run_times": {"this_property": ["r²SCAN+U single point with density of states, 2 runs (8 atoms, 140 k-points, 1,350-point k-mesh for the density of states, spin-polarised): 45 to 61 s each on 16 vCPUs (Intel Xeon).", "Of these, the runs added for the analysis of the shells (methods run: r²SCAN+U) used 12 vCPU-minutes.", "Of these, the runs added for the analysis of the band edges (methods run: r²SCAN+U) used 16 vCPU-minutes.", "A calculation may also rest on runs that weren't added for it."]}}